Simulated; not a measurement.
{"formula": "C8H8N8S2Zn", "space_group": "P-1", "property": "effective masses", "method": {"name": "r²SCAN+rVV10 without spin–orbit coupling or phonons, as the bare bands' conductivity masses, averaged over each edge's carriers at 300 K", "program": "The DFT code and BoltzTraP2 26.3.1"}, "notes": ["A carrier's mass is the harmonic mean over directions.", "The distance to the next band is the least at one k-point, among the states within 0.1 eV of the edge.", "A density-of-states mass gives the effective density of states at 300 K, and can lie under the conductivity mass where a band isn't parabolic.", "Coordinates of k are in the reciprocal axes of the conventional cell.", "The remaining notes are on the crystal's structure and ground state.", "In a crystal of molecules, the gap in r²SCAN+rVV10 was typically 35 to 45% narrower than by G₀W₀ in our tests."], "caution": "The crystal's structure or ground state is in some doubt; see the notes after the results.", "structure": {"cell": {"a": 8.614, "b": 8.776, "c": 8.887, "alpha": 83.86, "beta": 71.33, "gamma": 92.27}, "sites": [["Zn", "2i", 0.1451, 0.2445, 0.0775], ["C", "2i", 0.0295, 0.521, 0.2362], ["C", "2i", 0.1628, 0.9649, 0.3033], ["C", "2i", 0.1939, 0.831, 0.9418], ["C", "2i", 0.2119, 0.7806, 0.517], ["C", "2i", 0.2674, 0.1675, 0.3568], ["C", "2i", 0.3997, 0.2084, 0.7564], ["C", "2i", 0.4276, 0.4237, 0.8374], ["C", "2i", 0.3817, 0.7358, 0.5122], ["N", "2i", 0.06, 0.8364, 0.9343], ["N", "2i", 0.1218, 0.4443, 0.1543], ["N", "2i", 0.1922, 0.1155, 0.2567], ["N", "2i", 0.2179, 0.9297, 0.4257], ["N", "2i", 0.2851, 0.058, 0.4619], ["N", "2i", 0.3395, 0.2846, 0.8813], ["N", "2i", 0.4618, 0.5635, 0.3058], ["N", "2i", 0.5184, 0.2981, 0.6444], ["H", "2i", 0.1012, 0.8824, 0.2555], ["H", "2i", 0.1493, 0.6967, 0.4695], ["H", "2i", 0.1397, 0.787, 0.6415], ["H", "2i", 0.3074, 0.2869, 0.3508], ["H", "2i", 0.3599, 0.0941, 0.7434], ["H", "2i", 0.4054, 0.5159, 0.9113], ["H", "2i", 0.3682, 0.6325, 0.5963], ["H", "2i", 0.4487, 0.8277, 0.5448], ["S", "2i", 0.096, 0.3751, 0.6508], ["S", "2i", 0.3767, 0.8311, 0.9533]], "relaxed_in": "r²SCAN+rVV10", "starting_structure": "a measured one from the Crystallography Open Database"}, "values": {"electron_mass_mₑ": 6.0, "electron_masses_by_direction_mₑ": {"at 8° from [10−1]": 2.6, "at 11° from the normal to the ac plane": 17, "at 9° from [101]": 19}, "electron_density_of_states_mass_mₑ": 7.6, "effective_density_of_conduction_states_at_300_K_per_cm3": 5.2e+20, "conduction_bottom_at": "near k = (0.49, 0.14, 0.07)", "distance_to_the_next_conduction_band_eV": 0.02, "hole_mass_mₑ": 19, "hole_masses_by_direction_mₑ": {"at 11° from [101]": 13, "at 15° from [11−1]": 17, "at 23° from [1−1−1]": 48}, "hole_density_of_states_mass_mₑ": 11, "effective_density_of_valence_states_at_300_K_per_cm3": 9.4e+20, "valence_top_at": "near k = (0.49, 0.14, 0.07)", "distance_to_the_next_valence_band_eV": 0.0}, "ground_state": {"method": "r²SCAN+rVV10", "program": "dft", "energy_above_hull_meV_per_atom": 228, "magnetic_order": "none"}, "notes_on_the_results": {"notes": ["The remaining notes are on the crystal's structure and ground state.", "The crystal's relaxation moved far from the starting structure.", "Its volume ends 7% smaller and its cell's c ends 11% shorter than in the measured structure from which it began. The calculation leaves out thermal and zero-point expansion."], "on_the_method": {"known_error": "We have no test on crystals of molecules or on bands as narrow as its electrons' and holes', whose masses depend strongly on the functional, and whose real carriers often hop as small polarons."}}, "run_times": {"this_property": ["r²SCAN+rVV10 single point with band energies, 6 runs (54 atoms, 18 k-points): from 15 s (bands at 1 k-point) to 73 s (bands at 283 k-points) on 16 vCPUs, summing to 3.5 min.", "BoltzTraP2, band interpolation and Boltzmann transport (54 atoms, 12 bands, 379 irreducible k-points): 6 s on 4 vCPUs (AMD EPYC).", "Together these used 56 vCPU-minutes."]}}